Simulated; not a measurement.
{"formula": "Hf5Mn4Zn", "space_group": "P4/mmm", "property": "electric field gradients and quadrupole couplings", "method": {"name": "r²SCAN", "program": "dft", "known_error": "In our tests on 74 crystals, none a known magnet or with a U, 83 quadrupole couplings lay typically 10% from the measured ones, but small ones can be far off, and in four salts with nearly degenerate d orbitals Fe's Mössbauer splittings were mostly 1.6 to 3 times too large."}, "notes": ["The gradients are for atoms at rest. Vzz is the tensor's principal value of largest size. A coupling is the size of eQVzz/h, for the isotope's tabulated quadrupole moment Q (Stone, IAEA, INDC(NDS)-0833, 2021). A site's number counts its element's sites in the structure's order.", "Spin–orbit coupling is left out, which can move the gradients at and beside Hf. In our tests it moved some heavy elements' by next to nothing, and Bi's in Bi₂Se₃ by over half.", "The gradients are those of the magnetic state, whose order, uneven filling of the orbitals or slight distortion can give a site a gradient or an asymmetry that the structure's symmetry forbids. Where it makes a site's atoms differ, the largest is given. An NQR line leaves out the hyperfine field of that order, which would split it.", "The remaining notes are on the crystal's structure and ground state.", "r²SCAN can give a metal moments that are too large, or that the real one lacks, and can choose the wrong order.", "r²SCAN's large moments on Mn made several metals' volumes over 5% too large in our tests."], "caution": "Some of these results are doubtful; see the notes after them.", "values": {"sites": {"Hf1": {"Vzz_1e21_V_per_m2": -3.87, "asymmetry": 0.0, "isotope": "177Hf", "quadrupole_coupling_size_MHz": 316, "highest_NQR_line_MHz": 67.7}, "Hf2": {"Vzz_1e21_V_per_m2": 3.44, "asymmetry": 0.0, "isotope": "177Hf", "quadrupole_coupling_size_MHz": 280, "highest_NQR_line_MHz": 60.1}, "Hf3": {"Vzz_1e21_V_per_m2": 4.77, "asymmetry": 0.0, "isotope": "177Hf", "quadrupole_coupling_size_MHz": 389, "highest_NQR_line_MHz": 83.3}, "Mn1": {"Vzz_1e21_V_per_m2": -1.17, "asymmetry": 0.0, "Vzz_axis": "along c", "isotope": "55Mn", "quadrupole_coupling_size_MHz": 9.35, "highest_NQR_line_MHz": 2.81}, "Mn2": {"Vzz_1e21_V_per_m2": 1.66, "asymmetry": 0.0, "Vzz_axis": "along c", "isotope": "55Mn", "quadrupole_coupling_size_MHz": 13.3, "highest_NQR_line_MHz": 3.98}, "Zn": {"Vzz_1e21_V_per_m2": -0.47, "asymmetry": 0.0, "isotope": "67Zn", "quadrupole_coupling_size_MHz": 1.37, "highest_NQR_line_MHz": 0.412}}}, "structure": {"cell": {"a": 3.19, "c": 16.803}, "sites": [["Hf", "1a", 0, 0, 0], ["Hf", "2g", 0, 0, 0.2147], ["Hf", "2g", 0, 0, 0.3951], ["Mn", "2h", 0.5, 0.5, 0.1083], ["Mn", "2h", 0.5, 0.5, 0.3064], ["Zn", "1d", 0.5, 0.5, 0.5]], "relaxed_in": "r²SCAN", "starting_structure": "a calculated one from the Alexandria database"}, "ground_state": {"method": "r²SCAN", "program": "dft", "energy_above_hull_meV_per_atom": 111, "magnetic_order": "ferromagnetic", "kind_of_order_is_decided_in_this_method": false}, "notes_on_the_results": {"notes": ["By Löwdin's projections, Mn1's d orbitals hold 5.63 electrons, and dxy + dx²−y² − (dxz + dyz)/2 − dz² is −0.01, with z along the axis of Vzz; Mn2's d orbitals hold 6.02 electrons, and dxy + dx²−y² − (dxz + dyz)/2 − dz² is −0.02, with z along the axis of Vzz. These counts move charge from anions to cations, so they compare only between sites with like neighbours, and to about 0.03 electron. A positive imbalance makes Vzz more positive, but uneven p orbitals, which aren't counted, often outweigh it.", "At Hf1, Hf2, Hf3 and Zn, a coarser mesh of k-points may change the gradient by up to a quarter, or by 0.04 × 10²¹ V/m² where it is small.", "The remaining notes are on the crystal's structure and ground state.", "The magnetic order is undecided, since the lowest states are too close to rank with confidence."]}, "run_times": {"this_property": ["r²SCAN single point with electric field gradients, 2 runs (10 atoms, spin-polarised): 92 s (1,176 k-points) and 1.8 min (2,352 k-points) on 16 vCPUs.", "r²SCAN single point (10 atoms, 512 k-points, spin-polarised): 3.9 min on 4 vCPUs (Intel Xeon).", "Together these used 70 vCPU-minutes."]}}